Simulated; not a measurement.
{"formula": "EuF2", "space_group": "Fm-3m", "property": "a first look at the mean thermal expansion and, from orthorhombic up, each axis's", "method": {"name": "quasi-harmonic phonons in a learned potential, starting from the crystal as relaxed in r²SCAN", "program": "the learned potential PET-OMat", "settings": {"potential": "PET-OMat"}, "run_in": "PET-OMat", "by_quantity": ["bulk modulus: PET-OMat, Reuss's bound at 300 K, on a structure that the potential relaxed and DFT didn't", "Grüneisen parameter, linear thermal expansion: PET-OMat, quasi-harmonic to first order, on a structure that the potential relaxed and DFT didn't, at 300 K", "heat capacity: PET-OMat, quasi-harmonic to first order, at constant pressure, on a structure that the potential relaxed and DFT didn't, at 300 K"], "in_general": "The potential, not DFT, relaxes the crystal, whose phonons are calculated with it pulled and pushed. Grüneisen's relation gives the expansion, at the volume of 0 K. A potential's phonons can change erratically with strain. Which axis expands most is often wrong. The potential gives the forces and stresses. Our own scripts relax the crystal and take its compliance and force constants by finite differences, phonopy interpolates those, and the scripts sum over the modes.", "caveats": ["The ground state's runs didn't search the filling of the open d or f shell, so a state of lower energy, perhaps with a gap, may have been missed.", "This first-order formula was chosen here over the full quasi-harmonic one because it matched measured expansions better, and this crystal may have been among those compared."]}, "notes": ["Thermal expansion, quasi-harmonic to first order, in the learned potential PET-OMat, which learned PBE. The potential itself relaxed the crystal, to 16.74 Å³ per atom, and every value here is for that structure, which DFT didn't relax. The phonons are on a dense mesh, with the crystal pulled and pushed a little. It leaves out electrons, spins, defects, melting and other changes of phase, and any anharmonicity beyond the modes' shift with strain. PET-OMat takes no spins as input, and learned mostly from parallel ones."], "structure": {"cell": {"a": 5.807}, "sites": [["Eu", "4a", 0, 0, 0], ["F", "8c", 0.25, 0.25, 0.25]], "relaxed_in": "r²SCAN", "starting_structure": "a measured one from the Crystallography Open Database"}, "values": {"mean_linear_thermal_expansion_at_300_K_by_a_learned_potential_in_10⁻⁶/K": 21.5, "mean_linear_thermal_expansion_from_300_to_1000_K_by_a_learned_potential_in_10⁻⁶/K": null, "mean_Grüneisen_parameter_at_300_K_by_a_learned_potential": 1.84, "thermal_pressure_coefficient_at_300_K_by_a_learned_potential_in_MPa/K": 4.22, "Reuss_bulk_modulus_at_300_K_by_a_learned_potential_in_GPa": "63.6 (and 66.6 at 0 K without vibrations)", "heat_capacity_at_constant_pressure_at_300_K_by_a_learned_potential_in_J/(K·mol_of_atoms)": 24.1, "thermal_expansion_along_a_at_300_K_by_a_learned_potential_in_10⁻⁶/K": 21.5, "thermal_expansion_along_b_at_300_K_by_a_learned_potential_in_10⁻⁶/K": 21.5, "thermal_expansion_along_c_at_300_K_by_a_learned_potential_in_10⁻⁶/K": 21.5}, "notes_on_the_results": {"notes": ["At 300 K the mean linear coefficient is 21.5 × 10⁻⁶/K. The mean coefficient is 13.2 at 100 K, 19.7 at 200 K, 22.2 at 400 K, 22.5 at 500 K and 22.8 at 700 K. By 1000 K its mean length has changed by over 1.7%, beyond which this first-order theory isn't trusted. At face value, and if the crystal stays solid, it gives an average of 22.6 from 300 to 1000 K, which isn't counted as a result. The modes and the stiffness are kept as at 0 K, so a real crystal's coefficient usually rises further when hot.", "At 300 K the coefficient is the mean Grüneisen parameter, 1.84, times the heat capacity, 2.29 J/(K cm³), over three times the bulk modulus, 65.4 GPa by Reuss's bound, all at the volume that zero-point motion gives at 0 K. The first two multiply to the thermal pressure coefficient, by which the pressure rises at fixed volume: 4.22 MPa/K.", "The lowest third of the modes, at 89 cm⁻¹ on average and with 93% of their kinetic energy on Eu, have a Grüneisen parameter of 1.17, and add 4.8 × 10⁻⁶/K to the mean coefficient. For the middle third (187 cm⁻¹, 95% on F) those are 2.67 and 10.4, and for the highest (253 cm⁻¹, 98% on F) 1.71 and 6.3.", "Zero-point motion changes the static crystal's volume by +0.93%, and warming to 300 K by a further +1.31%. That takes the bulk modulus from the static crystal's 66.6 GPa to 63.6. The heat capacity at 300 K is 23.3 J/(K·mol of atoms) at constant volume, and 24.1 at constant pressure."]}, "run_times": {"this_calculation": ["The learned potential PET-OMat, relaxation (3 atoms): 10 s on 4 vCPUs (Intel Xeon).", "The learned potential PET-OMat, relaxation, and quasi-harmonic phonons in supercells (3-atom unit cell): 29 s on 4 vCPUs (Intel Xeon).", "Together these used 2.6 vCPU-minutes."]}}